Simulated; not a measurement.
{"formula": "Y2Nb3Ge4", "space_group": "P2_1/c", "property": "orbital make-up of the electronic states", "method": {"name": "r²SCAN, with Löwdin's projections of the states", "program": "our DFT code", "known_error": "In our tests on 61 crystals, our DFT code and VASP agreed within 0.05 eV on a centre and 1 point on a share nine times in ten, but another choice of orbitals often changes a share by 10 to 60% of itself, and typically moves a centre by 0.1 eV, or by 0.3 for an early metal's d and 0.7 for a metal's p."}, "notes": ["Our DFT code projects the states on free atoms' orbitals, made orthogonal by Löwdin's method, and our own script averages over energy, so counts and shares are approximate.", "A shell's centre is the mean energy of the middle 80% of its filled states, over all its element's atoms, and its marks are the means around their 10% and 90% points. Its count includes its share of the bonds, so a formally empty shell has one too.", "Energies are from the Fermi level, and states are counted down to −17 eV. A shell may have gaps between its marks, so its centre is a mean and needn't be a level. Weight in a distant band can pull a mark far out, and the centre too.", "Densities of states are of both spins, and are converged to about 5%, except beside narrow peaks and in dips. Those at the Fermi level are averaged over about 0.1 eV, so beside a steep edge they take in its tail.", "The rest of the states lies in shells that aren't named, such as most elements' outer s, or in no orbital, as between the atoms. Most metals' empty p shells aren't projected on, so their neighbours' counts and shares take in part of that weight.", "The d shell of Y is wide enough to take in part of the neighbours' states, so its weight in the filled states and at the Fermi level can be too high."], "caution": "The crystal's structure or ground state is in some doubt; see the notes after the results.", "structure": {"cell": {"a": 7.162, "b": 7.159, "c": 7.021, "beta": 109.41}, "sites": [["Y", "4e", 0.3123, 0.1715, 0.44], ["Nb", "2a", 0, 0, 0], ["Nb", "4e", 0.2435, 0.6754, 0.2535], ["Ge", "4e", 0.0077, 0.1303, 0.6332], ["Ge", "4e", 0.4154, 0.5382, 0.6417]], "relaxed_in": "r²SCAN", "starting_structure": "a calculated one from the Alexandria database"}, "values": {"filled_shells": {"Y 4d": {"electrons_per_atom": 2.2, "centre_eV": -2.33, "lower_mark_eV": -7.5, "upper_mark_eV": -0.4}, "Nb 4d": {"electrons_per_atom": 4.3, "centre_eV": -2.05, "lower_mark_eV": -5.6, "upper_mark_eV": -0.4}, "Ge 4s": {"electrons_per_atom": 1.3, "centre_eV": -9.0, "lower_mark_eV": -10.5, "upper_mark_eV": -6.4}, "Ge 4p": {"electrons_per_atom": 2.9, "centre_eV": -2.98, "lower_mark_eV": -5.3, "upper_mark_eV": -1.4}}, "states_at_the_fermi_level_per_eV_per_atom": 0.47, "mean_states_per_eV_per_atom_in_ranges_from_the_fermi_level": {"−1.5 to 0 eV": 0.65, "−0.3 to 0 eV": 0.57, "0 to 0.3 eV": 0.35, "0 to 1.5 eV": 0.41}, "shares_at_the_fermi_level_percent": {"Nb 4d": 62, "Y 4d": 22, "Ge 4p": 11, "Ge 4s": 1, "the rest": 4}, "states_at_the_fermi_level_per_eV_per_atom_of_its_element": {"Y 4d": 0.46, "Nb 4d": 0.88, "Ge 4s": 0.007, "Ge 4p": 0.12}}, "ground_state": {"method": "r²SCAN", "program": "our DFT code", "energy_above_hull_meV_per_atom": 10, "magnetic_order": "none"}, "notes_on_the_results": {"notes": ["Within 1.5 eV of the Fermi level the density of states, per eV and atom and averaged over about 0.1 eV, is highest (0.81) at −0.85 eV. Within 1.5 eV of the Fermi level it is lowest (0.12) at +0.40 eV.", "The remaining notes are on the crystal's structure and ground state.", "The crystal lies 10 meV per atom above another structure of this formula, one from the Materials Project in space group Pnma."]}, "run_times": {"this_property": ["Our DFT code, r²SCAN single point with density of states (18 atoms, 180 k-points, 900-point k-mesh for the density of states): 2.3 min on 16 vCPUs (Intel Xeon)."]}}